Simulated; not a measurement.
{"formula": "Cu3SnSe3S", "space_group": "Cm", "property": "electric field gradients and quadrupole couplings", "method": {"name": "r²SCAN", "program": "dft", "known_error": "In our tests on 74 crystals, 83 quadrupole couplings of various elements lay typically 10% from the measured ones, and within 25% four times in five, though small ones can be far off."}, "notes": ["The gradients are for atoms at rest. Vzz is the tensor's principal value of largest size. A coupling is the size of eQVzz/h, for the isotope's tabulated quadrupole moment Q (Stone, IAEA, INDC(NDS)-0833, 2021). A site's number counts its element's sites in the structure's order.", "Spin–orbit coupling is left out, which can move the gradients at and beside Sn. In our tests it moved some heavy elements' by next to nothing, and Bi's in Bi₂Se₃ by over half."], "caution": "Some of these results are doubtful; see the notes after them.", "structure": {"cell": {"a": 7.819, "b": 7.861, "c": 6.824, "beta": 124.84}, "sites": [["Cu", "2a", 0, 0, 0], ["Cu", "4b", 0.0239, 0.2626, 0.5226], ["Sn", "2a", 0.5204, 0, 0.009], ["Se", "2a", 0.1187, 0, 0.7437], ["Se", "4b", 0.1497, 0.2336, 0.276], ["S", "2a", 0.648, 0, 0.7507]], "relaxed_in": "r²SCAN", "starting_structure": "a calculated one from the Open Quantum Materials Database"}, "values": {"sites": {"Cu1": {"Vzz_1e21_V_per_m2": 1.32, "asymmetry": 0.95, "Vzz_axis": "at 72° to its shortest bond (to S)", "isotope": "63Cu", "quadrupole_coupling_size_MHz": 7.01, "highest_NQR_line_MHz": 3.99}, "Cu2": {"Vzz_1e21_V_per_m2": -1.29, "asymmetry": 0.51, "Vzz_axis": "at 15° to its shortest bond (to S)", "isotope": "63Cu", "quadrupole_coupling_size_MHz": 6.87, "highest_NQR_line_MHz": 3.58}, "Sn": {"Vzz_1e21_V_per_m2": 1.17, "asymmetry": 0.17}, "Se1": {"Vzz_1e21_V_per_m2": 24.7, "asymmetry": 0.03}, "Se2": {"Vzz_1e21_V_per_m2": 24.7, "asymmetry": 0.07}, "S": {"Vzz_1e21_V_per_m2": 10.1, "asymmetry": 0.06, "isotope": "33S", "quadrupole_coupling_size_MHz": 16.9, "highest_NQR_line_MHz": 8.44}}}, "ground_state": {"method": "r²SCAN", "program": "dft", "energy_above_hull_meV_per_atom": 2, "magnetic_order": "none"}, "notes_on_the_results": {"notes": ["By Löwdin's projections, Cu1's d orbitals hold 9.73 electrons, and dxy + dx²−y² − (dxz + dyz)/2 − dz² is +0.02, with z along the axis of Vzz; Cu2's d orbitals hold 9.73 electrons, and dxy + dx²−y² − (dxz + dyz)/2 − dz² is +0.01, with z along the axis of Vzz. These counts move charge from anions to cations, so they compare only between sites with like neighbours, and to about 0.03 electron. A positive imbalance makes Vzz more positive, but uneven p orbitals, which aren't counted, often outweigh it.", "At Sn, Se1, Se2 and S, a coarser mesh of k-points may change the gradient by up to a quarter, or by 0.04 × 10²¹ V/m² where it is small.", "Where the asymmetry is near 1, Vzz's sign and axis say little."]}, "run_times": {"this_property": ["r²SCAN single point with electric field gradients, 2 runs (8 atoms): 33 s (1,024 k-points) and 60 s (2,304 k-points) on 16 vCPUs (AMD EPYC).", "r²SCAN single point (8 atoms, 600 k-points): 25 s on 16 vCPUs (AMD EPYC).", "Together these used 31 vCPU-minutes."]}}